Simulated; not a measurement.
{"formula": "HfGeO4", "space_group": "I4_1/a", "property": "orbital make-up of the electronic states", "method": {"name": "r²SCAN, with Löwdin's projections of the states", "program": "our DFT code", "known_error": "In our tests on 61 crystals, our DFT code and VASP agreed within 0.05 eV on a centre and 1 point on a share nine times in ten, but another choice of orbitals often changes a share by 10 to 60% of itself, and typically moves a centre by 0.1 eV, or by 0.3 for an early metal's d and 0.7 for a metal's p."}, "notes": ["Our DFT code projects the states on free atoms' orbitals, made orthogonal by Löwdin's method, and our own script averages over energy, so counts and shares are approximate.", "A shell's centre is the mean energy of the middle 80% of its filled states, over all its element's atoms, and its marks are the means around their 10% and 90% points. Its count includes its share of the bonds, so a formally empty shell has one too.", "What a shell has below the lowest energy that is counted, as in the 2s bands of N, O and F, is left out, so its count can be short.", "Energies are from the valence-band top, and states are counted down to −12 eV, or −17 for Ge 4s. A shell may have gaps between its marks, so its centre is a mean and needn't be a level. Weight in a distant band can pull a mark far out, and the centre too.", "The shares of the highest filled and the lowest empty state are means over any states that are degenerate with them. Those within 0.3 eV can differ, since a flatter band nearby can outweigh that state.", "The rest of the states lies in shells that aren't named, such as most elements' outer s, or in no orbital, as between the atoms. Most metals' empty p shells aren't projected on, so their neighbours' counts and shares take in part of that weight.", "These states are calculated without spin–orbit coupling, which would split Hf 5d.", "The remaining notes are on the crystal's structure and ground state.", "The gap in r²SCAN is typically 20 to 30% too narrow, by our tests."], "values": {"filled_shells": {"Hf 5d": {"electrons_per_atom": 1.6, "centre_eV": -3.45, "lower_mark_eV": -6.0, "upper_mark_eV": -1.3}, "Ge 4s": {"electrons_per_atom": 0.5, "centre_eV": -7.21, "lower_mark_eV": -7.7, "upper_mark_eV": -5.2}, "Ge 4p": {"electrons_per_atom": 0.9, "centre_eV": -4.36, "lower_mark_eV": -5.5, "upper_mark_eV": -2.4}, "O 2p": {"electrons_per_atom": 5.0, "centre_eV": -2.56, "lower_mark_eV": -5.6, "upper_mark_eV": -0.5}}, "shares_within_0.3_eV_of_the_valence_band_top_percent": {"O 2p": 97, "Hf 5d": 1, "the rest": 1}, "shares_within_0.3_eV_of_the_conduction_band_bottom_percent": {"Hf 5d": 50, "Ge 4s": 27, "O 2p": 10, "Ge 4p": 1, "the rest": 11}, "shares_of_the_highest_filled_state_percent": {"O 2p": 98, "the rest": 1}, "shares_of_the_lowest_empty_state_percent": {"Hf 5d": 46, "Ge 4s": 31, "O 2p": 10, "Ge 4p": 2, "the rest": 11}}, "structure": {"origin_choice": 2, "cell": {"a": 4.854, "c": 10.52}, "sites": [["Hf", "4a", 0, 0.25, 0.125], ["Ge", "4b", 0, 0.25, 0.625], ["O", "16f", 0.1725, 0.0182, 0.2933]], "relaxed_in": "r²SCAN", "starting_structure": "a measured one from the Crystallography Open Database"}, "ground_state": {"method": "r²SCAN", "program": "our DFT code", "energy_above_hull_meV_per_atom": 0, "magnetic_order": "none"}, "notes_on_the_results": {"notes": ["The remaining notes are on the crystal's structure and ground state.", "An estimate puts this formula's other structure higher. It rests on a stored DFT result in VASP's r²SCAN+D4, shifted by a fit to the scale of our DFT code's r²SCAN. Only the shift depends on a structure that a learned potential relaxed."]}, "run_times": {"this_property": ["Our DFT code, r²SCAN single point with density of states (12 atoms, 6×6×6 k-mesh, 13×13×13 k-mesh for the density of states): 21 s on 16 vCPUs (Intel Xeon)."]}}